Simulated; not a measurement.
{"formula": "V2PdC", "space_group": "R-3m", "property": "surface energy and work function", "of": {"face": "(1 0 -1 1)", "terminations": ["Pd, with V at 0.55 Å beneath it as cut", "V, with C at 0.69 Å beneath it as cut"]}, "method": {"name": "r²SCAN on a slab", "program": "dft", "known_error": "In our r²SCAN tests, work functions were 0.2 eV too low on average and up to 0.7 (37 faces of 16 crystals), and five elements' mean surface energies within 21% of measurement; compounds' are untested."}, "notes": ["The surface stress is rough: in our test on one face of a metal, it went from 0.8 to 1.9 N/m with the mesh and the thickness.", "The cut breaks 31.5 V–V (2.76 to 2.88 Å), 15.8 V–Pd (2.74 Å), 10.5 Pd–Pd (2.88 Å) and 10.5 V–C (1.99 Å) bonds per nm², for the two new faces together.", "The slab's two sides differ, so its energy and stress are their means, and any pair of numbers is in the order of the terminations.", "The slab is bare and stoichiometric. A learned potential (PET-OMat) chose its cut and starting positions, from which r²SCAN relaxed it, with its middle held. A reconstruction may have been missed, and no other thickness was tried."], "values": {"mean_surface_energy_J_per_m2": 2.43, "work_function_eV": [4.36, 3.58], "mean_tensile_surface_stress_averaged_over_directions_N_per_m": 1.6, "outer_atoms_move_out_from_slab_middle_A": [{"Pd": -0.21}, {"V": -0.33}]}, "structure": {"cell": {"a": 2.878, "c": 19.679}, "sites": [["V", "6c", 0, 0, 0.2226], ["Pd", "3a", 0, 0, 0], ["C", "3b", 0, 0, 0.5]], "relaxed_in": "r²SCAN", "starting_structure": "a calculated one from the Alexandria database", "slab": {"atoms": 24, "thickness_A": 14.8, "surface_cell": {"a": 2.88, "b": 6.77, "gamma": 102.3}}}, "ground_state": {"method": "r²SCAN", "program": "dft", "energy_above_hull_meV_per_atom": 28, "magnetic_order": "none"}, "notes_on_the_results": {"notes": ["Another cut of this face gives 2.42 J/m²."]}, "run_times": {"this_property": ["The learned potential PET-OMat, first guess at the structure, which DFT may not use (4 atoms): 9 s on 4 vCPUs (AMD EPYC).", "The learned potential PET-OMat, screening and relaxations of candidate slabs, 3 runs (at most 112 atoms): from 33 s (1 face) to 4.0 min (13 faces) on 16 vCPUs, summing to 5.1 min.", "r²SCAN relaxation in a fixed cell (8 atoms, 169 k-points, cell with vacuum, 4 steps): 10 s on 4 vCPUs (AMD EPYC).", "r²SCAN relaxation in a fixed cell, 3 runs (cell with vacuum): from 39 s (28 atoms, 65 k-points, 6 steps) to 1.9 min (24 atoms, 78 k-points, 6 steps) on 16 vCPUs, summing to 3.3 min.", "r²SCAN single point, 4 runs: from 11 s (8 atoms, 361 k-points, cell with vacuum) to 37 s (4 atoms, 4,560 k-points) on 4 vCPUs (AMD EPYC), summing to 99 s.", "r²SCAN single point, 4 runs: from 19 s (8 atoms, 2,565 k-points) to 2.0 min (24 atoms, 152 k-points, cell with vacuum) on 16 vCPUs, summing to 4.0 min.", "Together these used 3.4 vCPU-hours.", "These runs were for 4 cuts of its faces together."]}}